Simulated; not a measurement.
{"formula": "CaAu2F12", "space_group": "P-4m2", "property": "surface energy and band edges", "of": {"face": "(1 0 2)", "terminations": ["F, with 2 F at 1.04 Å, F at 1.28 Å, CaAu at 1.63 Å and 2 F at 2.31 Å beneath it as cut", "F, with 2 F at 1.14 Å, F at 1.28 Å, Au at 1.66 Å and 2 F at 2.21 Å beneath it as cut"]}, "method": {"name": "r²SCAN+rVV10 on a slab", "program": "dft"}, "notes": ["The cut isn't flat, but goes round some atoms.", "The cut breaks 2.4 Ca–F (2.48 Å) bonds per nm², for the two new faces together.", "The slab's two sides differ, so its energy and stress are their means, and any pair of numbers is in the order of the terminations.", "The slab is bare and stoichiometric. A learned potential (PET-OMat) chose its cut.", "The values leave out spin–orbit coupling.", "The remaining notes are on the crystal's structure and ground state.", "A real form can lie above another if it is made at high pressure or temperature. DFT can also misrank two forms, as r²SCAN puts rutile above anatase, and hcp Co above bcc.", "In our tests on compounds of Rh, Ir, Pd, Pt or Au with oxygen or a halogen, the gap in r²SCAN+rVV10 was typically 30 to 50% narrower than HSE06's, which may itself be too wide."], "caution": "Some of these results are doubtful; see the notes after them.", "values": {"mean_surface_energy_J_per_m2": null, "ionisation_energy_eV": null, "electron_affinity_eV": null}, "structure": {"cell": {"a": 6.015, "c": 6.465}, "sites": [["Ca", "1a", 0, 0, 0], ["Au", "2g", 0, 0.5, 0.2391], ["F", "2g", 0, 0.5, 0.5316], ["F", "2g", 0, 0.5, 0.9435], ["F", "8l", 0.2066, 0.2579, 0.2282]], "relaxed_in": "r²SCAN+rVV10", "starting_structure": "a calculated one from the Materials Project", "slab": {"atoms": 90, "thickness_A": 17.1, "surface_cell": {"a": 6.01, "b": 13.66, "gamma": 90.0}}}, "ground_state": {"method": "r²SCAN+rVV10", "program": "dft", "energy_above_hull_meV_per_atom": 34, "magnetic_order": "none"}, "notes_on_the_results": {"notes": ["As cut, the slab has an electric field inside, from a polar cut or from charge that passes between its sides, and it wasn't relaxed. Another termination of this face needn't have one. Such a field tilts a slab's levels, and makes its energy depend on its thickness. So its figures are unreliable, and none is given as a value.", "The remaining notes are on the crystal's structure and ground state.", "The crystal lies 34 meV per atom above another structure of this formula, one built by analogy in space group C2."], "on_the_method": {"known_error": "None applies, since it gives no value."}}, "run_times": {"this_property": ["The learned potential PET-OMat, first guess at the structure, which DFT may not use (15 atoms): 10 s on 4 vCPUs (AMD EPYC).", "The learned potential PET-OMat, screening and relaxations of candidate slabs, 7 runs (at most 128 atoms): from 3.2 min (1 face) to 14 min (12 faces) on 16 vCPUs (AMD EPYC), summing to 42 min.", "r²SCAN+rVV10 single point, 16 runs: from 25 s (15 atoms, 891 k-points) to 9.2 min (135 atoms, 27 k-points, cell with vacuum) on 16 vCPUs (AMD EPYC), summing to 41 min.", "r²SCAN+rVV10 single point, 6 runs: from 10 s (15 atoms, 4×4×4 k-mesh) to 18 s (30 atoms, 36 k-points) on 4 vCPUs (AMD EPYC), summing to 90 s.", "r²SCAN+rVV10 relaxation in a fixed cell (90 atoms, 4 k-points, cell with vacuum, 15 steps): 2.2 min on 16 vCPUs (AMD EPYC).", "r²SCAN+rVV10 single point with band energies, 2 runs (15 atoms, bands at 1 k-point): 8 s (32 k-points) and 9 s (54 k-points) on 4 vCPUs (AMD EPYC).", "HSE06 single point with band energies, 2 runs (15 atoms, 54 k-points, bands at 1 k-point): 17 s each on 16 vCPUs (AMD EPYC).", "Together these used 23 vCPU-hours.", "These runs were for 6 cuts of its faces together."]}}